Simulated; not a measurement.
{"formula": "PdAuSe4", "space_group": "P2/m", "property": "surface energy and work function", "of": {"face": "(1 0 0)", "termination": "Se, with Se at 0.53 Å and PdAu at 1.57 Å beneath it as cut"}, "method": {"name": "r²SCAN on a slab", "program": "dft", "known_error": "In our r²SCAN tests, work functions were 0.2 eV too low on average and up to 0.7 (37 faces of 16 crystals), and five elements' mean surface energies within 21% of measurement; compounds' are untested."}, "notes": ["The surface stress is rough: in our test on one face of a metal, it went from 0.8 to 1.9 N/m with the mesh and the thickness.", "The cut breaks 3.7 Se–Se (2.35 Å) bonds per nm², for the two new faces together.", "The slab is bare and stoichiometric. A learned potential (PET-OMat) chose its cut and starting positions, from which r²SCAN relaxed it. A reconstruction may have been missed, and no other thickness was tried.", "The values leave out spin–orbit coupling."], "caution": "Some of these results are doubtful; see the notes after them.", "structure": {"cell": {"a": 4.983, "b": 3.775, "c": 7.233, "beta": 90.93}, "sites": [["Pd", "1a", 0, 0, 0], ["Au", "1f", 0, 0.5, 0.5], ["Se", "2m", 0.21, 0, 0.3225], ["Se", "2n", 0.316, 0.5, 0.8959]], "relaxed_in": "r²SCAN", "starting_structure": "a guess, made by putting other elements into another crystal's structure, and relaxing or resizing it with learned potentials", "slab": {"atoms": 18, "thickness_A": 14.9, "surface_cell": {"a": 3.77, "b": 7.23, "gamma": 90.0}}}, "values": {"surface_energy_J_per_m2": 0.3, "work_function_eV": 5.57, "tensile_surface_stress_averaged_over_directions_N_per_m": 0.8, "outer_atoms_move_out_from_slab_middle_A": {"Se": -0.03}}, "ground_state": {"method": "r²SCAN", "program": "dft", "energy_above_hull_meV_per_atom": 3, "magnetic_order": "none"}, "notes_on_the_results": {"notes": ["The atoms of so soft a crystal can stay where the learned potential left them, with forces under the limit, so the outer atoms' moves are unsure."]}, "run_times": {"this_property": ["The learned potential PET-OMat, first guess at the structure, which DFT may not use (6 atoms): 8 s on 4 vCPUs (AMD EPYC).", "The learned potential PET-OMat, screening and relaxations of candidate slabs, 3 runs (at most 112 atoms): from 24 s (1 face) to 3.6 min (12 faces) on 16 vCPUs, summing to 4.6 min.", "r²SCAN relaxation in a fixed cell, 3 runs (cell with vacuum): from 29 s (18 atoms, 50 k-points, 5 steps) to 2.2 min (48 atoms, 25 k-points, 6 steps) on 16 vCPUs (Intel Xeon), summing to 3.4 min.", "r²SCAN single point, 6 runs: from 23 s (6 atoms, 1,680 k-points) to 2.6 min (48 atoms, 56 k-points, cell with vacuum) on 16 vCPUs (Intel Xeon), summing to 5.5 min.", "Together these used 3.6 vCPU-hours.", "These runs were for 3 cuts of its faces together."]}}